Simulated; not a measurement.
{"formula": "PbBPO5", "space_group": "P3_121", "property": "Bader charges", "method": {"name": "r²SCAN, with Bader's analysis of the density", "program": "our DFT code", "known_error": "In our tests on over 100 crystals, our DFT code's and VASP's mean charges of an element differed by 0.01 e in the median, and by about 0.3 e at most, in perchlorates, where our DFT code's match a calculation with all the electrons."}, "notes": ["Sites are numbered by element in the order of the structure's list, and are given only where an element's atoms differ by 0.05 e or more.", "A Bader charge is not an oxidation state: in a salt it's usually smaller, and in an alloy it also counts how the atoms share the space.", "Our own script averages the atoms' charges, and gives any maximum of the density on a bond between two like atoms of a non-metal or metalloid to those atoms.", "The values leave out spin–orbit coupling.", "The remaining notes are on the crystal's structure and ground state.", "The gap in r²SCAN is typically 20 to 30% too narrow, by our tests.", "With spin–orbit coupling a gap in r²SCAN is usually too narrow, so it needn't be nearer the real one than the gap without."], "structure": {"cell": {"a": 6.929, "c": 6.875}, "sites": [["Pb", "3a", 0.3897, 0, "1/3"], ["B", "3a", 0.902, 0, "1/3"], ["P", "3b", 0.4009, 0, "5/6"], ["O", "3b", 0.9564, 0, "5/6"], ["O", "6c", 0.1381, 0.5824, 0.3102], ["O", "6c", 0.1473, 0.3328, 0.0396]], "relaxed_in": "r²SCAN", "starting_structure": "a calculated one from the Materials Project"}, "values": {"mean_charges_e": {"Pb": 1.59, "B": 2.45, "P": 3.87, "O": -1.58}, "charges_of_unlike_sites_e": {"O1": -1.62, "O2": -1.54, "O3": -1.6}, "mean_basin_volumes_Å3": {"Pb": 20.2, "B": 1.2, "P": 2.8, "O": 14.2}}, "ground_state": {"method": "r²SCAN", "program": "our DFT code", "energy_above_hull_meV_per_atom": 0, "magnetic_order": "none"}, "run_times": {"this_property": ["Our DFT code, r²SCAN single point with Bader charges (24 atoms, 144 k-points): 60 s on 4 vCPUs (AMD EPYC)."]}}